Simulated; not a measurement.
{"material": "amorphous Al₃₉Hf₃₇Mg₂₄ oxide", "nominal_atomic_percent": {"Al": 15.2, "Hf": 14.42, "Mg": 9.36, "O": 61.01}, "how_its_cells_were_made": "The learned potential PET-MAD-S 1.6 cooled 6 melts of about 103 atoms (starting temperature 4100 to 4300 K) at 90 to 95 K/ps, with its pressure corrected to DFT's, to 45% of their starting temperature, and then to 300 K in a few ps. VASP, in r²SCAN+rVV10 without spin, then relaxed each glass's atoms and volume at 0 K. Springs kept the hot anions from pairing. So fast a quench leaves more disorder than a real glass has, and the composition may really crystallise or unmix.", "cell": "Number 6 of 6. One cell's values scatter about the glass's.", "atoms_in_the_cell": {"Al": 16, "Hf": 15, "Mg": 10, "O": 64}, "structure": {"method": "A learned potential's quench, last relaxed in r²SCAN+rVV10 by our DFT code.", "cubic_cell_side_angstrom": 10.654, "positions_angstrom": {"Al": [[1.46, 0.65, 9.83], [5.41, 2.94, 8.22], [2.03, 5.57, 0.55], [7.45, 3.05, 2.57], [9.65, 0.76, 2.83], [0.31, 4.24, 5.5], [2.09, 9.23, 8.02], [10.59, 7.22, 6.09], [2.8, 7.17, 6.47], [2.77, 8.13, 3.96], [8.27, 0.68, 0.56], [9.1, 10.21, 5.74], [5.26, 8.41, 7.61], [9.44, 2.82, 9.07], [5.48, 10.31, 1.42], [1.44, 0.02, 5.05]], "Hf": [[3.61, 0.94, 6.86], [7.42, 0.04, 8.33], [8.92, 8.55, 2.84], [3.97, 2.64, 0.96], [7.92, 2.84, 5.74], [0.55, 6.22, 3.35], [5.12, 2.04, 3.99], [4.24, 7.17, 1.48], [7.17, 5.89, 3.38], [7.64, 7.63, 6.14], [5.39, 9.29, 4.39], [1.96, 3.47, 8.68], [6.8, 7.84, 10.2], [9.23, 5.66, 0.66], [9.88, 8.29, 8.74]], "Mg": [[1.75, 2.53, 3.88], [3.52, 4.94, 3.36], [2.33, 0.26, 2.22], [0.24, 1.85, 6.7], [6.27, 4.7, 10.49], [7.68, 5.36, 8.02], [4.73, 0.26, 9.69], [5.14, 4.78, 6.14], [4.15, 5.91, 8.76], [0.9, 8.55, 0.75]], "O": [[3.6, 2.8, 7.78], [0.22, 8.14, 2.59], [10.21, 5.74, 5.2], [0.05, 0.03, 6.07], [4.68, 0.44, 5.26], [10.25, 7.3, 10.39], [8.15, 0.95, 6.56], [0.9, 3.87, 7.07], [4.44, 3.79, 4.57], [8.83, 10.38, 3.99], [1.06, 7.74, 7.45], [1.32, 10.45, 0.68], [1.45, 4.4, 4.11], [5.89, 10.65, 3.04], [2.39, 5.15, 9.53], [8.56, 1.32, 9.55], [6.18, 9.14, 6.29], [8.59, 9.33, 7.25], [9.22, 10.17, 1.52], [7.1, 8.03, 4.04], [0.66, 9.72, 8.99], [4.18, 8.66, 2.88], [3.28, 1.95, 2.85], [7.78, 7.63, 1.34], [2.1, 1.65, 5.65], [7.84, 4.14, 3.98], [8.55, 3.54, 7.71], [7.55, 4.61, 1.5], [0.55, 5.39, 1.47], [0.4, 1.91, 8.73], [1.52, 7.31, 5.09], [9.21, 6.83, 7.37], [9.16, 6.32, 2.86], [5.38, 8.7, 0.75], [2.17, 9.75, 3.8], [5.58, 1.1, 8.1], [2.48, 7.3, 0.48], [4.05, 0.51, 0.87], [7.81, 6.02, 9.87], [9.44, 8.27, 5.16], [3.56, 8.06, 7.98], [3.28, 4.57, 1.37], [2.48, 9.95, 6.45], [5.71, 2.77, 2.13], [2.62, 6.64, 2.97], [3.98, 7.97, 5.31], [2.31, 2.27, 10.35], [8.66, 1.93, 1.84], [5.19, 6.39, 10.45], [9.77, 4.07, 10.21], [3.55, 5.67, 6.87], [5.28, 5.97, 2.77], [6.86, 5.88, 5.56], [6.04, 3.0, 6.46], [5.78, 4.68, 8.35], [5.23, 2.94, 10.08], [2.94, 0.12, 8.76], [7.12, 1.93, 4.11], [8.29, 9.19, 9.65], [6.61, 0.32, 0.24], [6.51, 7.2, 7.92], [9.95, 2.83, 5.27], [5.8, 9.4, 8.94], [0.62, 1.06, 3.36]]}}, "density": {"method": "The volume that VASP's r²SCAN+rVV10 gave after the learned potential's quench.", "known_error": "It was 4% from the measured density (root mean square) in 45 oxide glasses and dense films.", "g_per_cm3": 6.01}, "thermal_conductivity": {"method": "Calculated by the harmonic theory of Allen and Feldman, in r²SCAN+rVV10 without spin, by our plane-wave PAW DFT code. That relaxed the cell's atoms again at its volume, to 0.003 eV/Å, and found its force constants by perturbation theory, at 500 eV and Γ. They were interpolated to 4×4×4 wavevectors, with the long-ranged forces of the Born charges. A mode's diffusivity sums its couplings to the others by the heat flux, and we gave that sum's delta function a Gaussian's standard deviation of 1.3 meV, which is four spacings of the lower half of the modes. The modes have Bose–Einstein statistics, and the structure is frozen at every temperature. Anharmonicity, the long free paths of sound waves, any electrons' heat and a film's interfaces are left out.", "known_error": "It usually reads low, and it failed its check on films. For about 55 bulk oxide glasses at room temperature, it gave a median 0.8 of the measured value, and 0.65 to 1.1 for eight in ten. About a quarter of those were measured as diffusivities, which we multiplied by our own heat capacities. For 19 oxide and nitride films the median was 0.8 too, but that range was 0.5 to 1.6, and it predicted the changes between one laboratory's films no better than assuming none. In–Zn and In–Ga–Zn oxides read 0.45 to 0.75, and no oxide of Hf or Zr could be checked. Other temperatures are nearly unchecked, and the cold values can be much lower still, as Si₃N₄'s was at 100 K.", "at_300_k_w_per_m_k": 0.917, "along_x_y_and_z_at_300_k_w_per_m_k": [0.87, 0.9, 0.983], "by_temperature_w_per_m_k": {"100 K": 0.388, "150 K": 0.576, "200 K": 0.725, "250 K": 0.836, "300 K": 0.917, "400 K": 1.02, "500 K": 1.08, "600 K": 1.12}}, "dielectric_response": {"method": "Perturbation theory in r²SCAN+rVV10 by our DFT code, on a shifted 2×2×2 mesh, with the ions' part from the harmonic modes at Γ. One soft mode can dominate that part in a cell.", "known_error": "These weren't themselves checked against measurements. In 356 oxide cells both constants were a median 2% above those of a method in VASP, whose static constant erred by about 25% against measured oxides. That one was 1.6 to 1.8 times too high for five of nine films with much La or Zr, and only 0.4 to 0.6 of the four highest measured constants, those of Nb₂O₅, SrTa₂O₆, LaLuO₃ and a bismuth borate.", "electronic_dielectric_constant": 3.48, "static_dielectric_constant": 13.2, "mean_born_charges_e": {"Al": 2.83, "Hf": 4.63, "Mg": 2.1, "O": -2.12}}, "run_times": ["r²SCAN+rVV10 relaxation, perturbation theory with a field and Allen–Feldman sums in our DFT code (105 atoms): 730 s on 16 vCPUs (AMD EPYC)."]}